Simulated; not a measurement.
{"formula": "Tl2OsCl6", "space_group": "I4/mmm", "property": "magnetic ordering temperature, exchange couplings and magnons", "method": {"name": "r²SCAN+rVV10 fit to collinear orders' energies, with a classical Monte Carlo", "program": "The DFT code and UppASD 6.0.2", "known_error": "On insulators in our tests, it came within a quarter of the measured ordering temperature for 8 of 17, and was mostly too high."}, "notes": ["These values belong to the calculated collinear order, which may well not be the real one, and another order would have others.", "The couplings are from the energies of collinear orders, with the relaxed crystal held. 12 runs were made, in cells of up to 36 atoms. The k-meshes have 18 to 36 points.", "The magnons are from linear spin-wave theory without anisotropy.", "The Curie–Weiss temperature is much rougher than an ordering temperature, and can have the wrong sign where couplings compete.", "A coupling's neighbours are the number of such pairs that an atom of its first site has, on average.", "With the same couplings, quantum spins S would have mean-field and Curie–Weiss temperatures (S + 1)/S times as large as these classical ones.", "The values leave out spin–orbit coupling.", "The remaining notes are on the crystal's structure and ground state.", "Without a U, the gap in r²SCAN+rVV10 of a compound with moments on an open d shell can be several times too narrow.", "With spin–orbit coupling a gap in r²SCAN+rVV10 is usually too narrow, so it needn't be nearer the real one than the gap without.", "The magnetic orders were compared without spin–orbit coupling, which is strong on Os, and can change which is lowest.", "r²SCAN+rVV10 can choose the wrong magnetic order, or give one to a crystal that really has none."], "caution": "Some of these results are doubtful; see the notes after them.", "structure": {"cell": {"a": 7.013, "c": 9.247}, "sites": [["Tl", "4d", 0, 0.5, 0.25], ["Os", "2a", 0, 0, 0], ["Cl", "4e", 0, 0, 0.2488], ["Cl", "8h", 0.2369, 0.2369, 0]], "relaxed_in": "r²SCAN+rVV10", "starting_structure": "a calculated one, made by putting other elements into a structure from the Materials Project or the Crystallography Open Database and relaxing it with the learned potential PET-OMat"}, "values": {"neel_temperature_K": 51, "mean_field_temperature_K": 71, "curie_weiss_temperature_K": -108, "model_keeps_the_order": true, "magnon_bandwidth_meV": 23, "fastest_magnon_speed_km_per_s": 16, "slowest_magnon_speed_km_per_s": 9.4, "mean_spins_with_what_they_induce_μB": {"Os": 2.0}, "chief_couplings": [{"pair": "Os–Os", "distance_Å": 6.78, "neighbours": 8, "spins": "opposed", "J_meV": -2.9}, {"pair": "Os–Os", "distance_Å": 7.01, "neighbours": 4, "spins": "parallel", "J_meV": -1.21}]}, "ground_state": {"method": "r²SCAN+rVV10", "program": "dft", "energy_above_hull_meV_per_atom": 0, "magnetic_order": "antiferromagnetic", "kind_of_order_is_decided_in_this_method": false}, "notes_on_the_results": {"notes": ["They are fitted to E = −Σ J e·e over pairs of unit vectors, so a positive J favours parallel spins. There are 3 couplings, out to 9.2 Å, which take in those of longer bonds. Of the couplings, 1 is too small to tell from none, and taken as none. The fit misses the energies by 0.29 meV per spin, where those energies span 23 meV per spin. So large a misfit could hide weak couplings that matter, so the results are rough.", "All of one atom's couplings add up to: Os +18.4 meV. In such a sum each counts as positive where it favours this order. In the model, parallel spins lie 23 meV per spin above this order, with the structure held.", "In the model this order is stable against every small turn, so no spiral, canting or other order lies lower.", "The remaining notes are on the crystal's structure and ground state.", "The crystal's relaxation began in space group Fm-3m with 9 atoms in the primitive cell, and didn't keep that symmetry.", "The magnetic order is undecided, since the states that were compared may fill their orbitals differently.", "Against the structure on which the magnetic orders were first compared, the lowest one's relaxation strains the crystal by up to 4.3% and shifts atoms by up to 0.08 Å."]}, "run_times": {"this_property": ["r²SCAN+rVV10 single point, 2 runs (18 atoms, 36 k-points, spin-polarised): 23 to 37 s each on 4 vCPUs (Intel Xeon).", "r²SCAN+rVV10 single point, 10 runs (36 atoms, spin-polarised): from 9 s (3×3×3 k-mesh) to 55 s (24 k-points) on 16 vCPUs (Intel Xeon), summing to 4.2 min.", "UppASD, classical Heisenberg Monte Carlo temperature scan with the model's ground state and spin waves (2 spins and 12 couplings per cell, supercells of some thousands of spins): 16 s on 16 vCPUs (AMD EPYC).", "Together these used 76 vCPU-minutes."]}}